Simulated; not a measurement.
{"formula": "Fe5RuIr6", "space_group": "Immm", "property": "orbital make-up of the electronic states", "method": {"name": "r²SCAN, with Löwdin's projections of the states", "program": "our DFT code", "known_error": "In our tests on 61 crystals, our DFT code and VASP agreed within 0.05 eV on a centre and 1 point on a share nine times in ten, but another choice of orbitals often changes a share by 10 to 60% of itself, and typically moves a centre by 0.1 eV, or by 0.3 for an early metal's d and 0.7 for a metal's p."}, "notes": ["Our DFT code projects the states on free atoms' orbitals, made orthogonal by Löwdin's method, and our own script averages over energy, so counts and shares are approximate.", "A shell's centre is the mean energy of the middle 80% of its filled states, over all its element's atoms, and its marks are the means around their 10% and 90% points. Its count includes its share of the bonds, so a formally empty shell has one too.", "Energies are from the Fermi level, and states are counted down to −12 eV. A shell may have gaps between its marks, so its centre is a mean and needn't be a level. Weight in a distant band can pull a mark far out, and the centre too.", "Densities of states are of both spins, and are converged to about 5%, except beside narrow peaks and in dips. Those at the Fermi level are averaged over about 0.1 eV, so beside a steep edge they take in its tail.", "The rest of the states lies in shells that aren't named, such as most elements' outer s, or in no orbital, as between the atoms. Most metals' empty p shells aren't projected on, so their neighbours' counts and shares take in part of that weight.", "These states are calculated without spin–orbit coupling, which would split Ir 5d.", "The remaining notes are on the crystal's structure and ground state.", "r²SCAN puts the magnetic metals Cr, Fe and Co too low in energy beside many of their compounds, so one that has been made can seem unstable, most of all where that element is among its competing phases.", "The magnetic orders were compared without spin–orbit coupling, which is strong on Ru, and can change which is lowest.", "r²SCAN can give a metal moments that are too large, or that the real one lacks, and can choose the wrong order."], "caution": "The crystal's structure or ground state is in some doubt; see the notes after the results.", "values": {"filled_shells": {"Fe 3d": {"electrons_per_atom": 6.5, "centre_eV": -3.51, "lower_mark_eV": -5.7, "upper_mark_eV": -1.0}, "Ru 4d": {"electrons_per_atom": 7.2, "centre_eV": -3.5, "lower_mark_eV": -6.2, "upper_mark_eV": -0.8}, "Ir 5d": {"electrons_per_atom": 8.0, "centre_eV": -3.4, "lower_mark_eV": -6.0, "upper_mark_eV": -0.8}}, "states_at_the_fermi_level_per_eV_per_atom": 0.65, "mean_states_per_eV_per_atom_in_ranges_from_the_fermi_level": {"−1.5 to 0 eV": 1.01, "−0.3 to 0 eV": 0.7, "0 to 0.3 eV": 0.63, "0 to 1.5 eV": 0.99}, "shares_at_the_fermi_level_percent": {"Ir 5d": 49, "Fe 3d": 28, "Ru 4d": 13, "the rest": 10}, "states_at_the_fermi_level_per_eV_per_atom_of_its_element": {"Fe 3d": 0.44, "Ru 4d": 1.05, "Ir 5d": 0.63}}, "structure": {"cell": {"a": 3.882, "b": 7.109, "c": 11.67}, "sites": [["Fe", "2a", 0, 0, 0], ["Fe", "4i", 0, 0, 0.3401], ["Fe", "4j", 0.5, 0, 0.1694], ["Ru", "2d", 0.5, 0, 0.5], ["Ir", "4h", 0, 0.2568, 0.5], ["Ir", "8l", 0, 0.2464, 0.1672]], "relaxed_in": "r²SCAN", "starting_structure": "a calculated one from the Alexandria database"}, "ground_state": {"method": "r²SCAN", "program": "our DFT code", "energy_above_hull_meV_per_atom": 57, "magnetic_order": "ferrimagnetic", "kind_of_order_is_decided_in_this_method": false}, "notes_on_the_results": {"notes": ["Within 1.5 eV of the Fermi level the density of states, per eV and atom and averaged over about 0.1 eV, is highest (2.38) at the upper end of that range. Within 1.5 eV of the Fermi level it is lowest (0.59) at +0.75 eV.", "The remaining notes are on the crystal's structure and ground state.", "The magnetic order is undecided, since the lowest states are too close to rank with confidence."]}, "run_times": {"this_property": ["Our DFT code, r²SCAN single point with density of states (12 atoms, 10×10×10 k-mesh, 19×19×19 k-mesh for the density of states, spin-polarised): 6.3 min on 16 vCPUs (Intel Xeon)."]}}